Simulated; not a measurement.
{"material": "amorphous Si₇₈La₂₂ oxide", "nominal_atomic_percent": {"La": 7.61, "O": 65.4, "Si": 26.99}, "how_its_cells_were_made": "The learned potential PET-MAD-S 1.6 cooled 6 melts of about 103 atoms (starting temperature 3800 to 4300 K) at 84 to 94 K/ps, with its pressure corrected to DFT's, to 45% of their starting temperature, and then to 300 K in a few ps. VASP, in r²SCAN+rVV10 without spin, then relaxed each glass's atoms and volume at 0 K. Springs kept the hot anions from pairing. So fast a quench leaves more disorder than a real glass has, and the composition may really crystallise or unmix.", "cell": "Number 2 of 6. One cell's values scatter about the glass's.", "atoms_in_the_cell": {"La": 8, "O": 66, "Si": 27}, "structure": {"method": "A learned potential's quench, last relaxed in r²SCAN+rVV10 by our DFT code.", "cubic_cell_side_angstrom": 11.389, "positions_angstrom": {"La": [[8.95, 7.97, 1.88], [2.18, 4.73, 8.38], [1.84, 1.51, 10.85], [5.92, 1.92, 0.85], [6.08, 9.58, 7.29], [5.03, 10.34, 3.67], [9.5, 11.35, 9.91], [4.5, 3.19, 5.66]], "O": [[4.11, 1.29, 3.95], [3.84, 2.87, 7.94], [1.15, 2.55, 8.6], [0.38, 9.02, 8.02], [3.66, 5.33, 6.43], [5.76, 6.88, 1.22], [10.84, 1.45, 0.11], [5.81, 8.04, 9.39], [0.59, 6.26, 7.86], [3.42, 3.7, 3.39], [9.29, 5.74, 0.09], [4.49, 6.09, 3.31], [9.8, 7.68, 7.23], [8.83, 8.23, 4.9], [1.4, 6.5, 10.85], [3.99, 9.81, 1.77], [2.44, 5.47, 1.67], [0.06, 4.01, 3.98], [6.34, 4.12, 5.02], [1.55, 1.92, 3.39], [8.49, 1.72, 6.03], [1.16, 9.07, 10.52], [3.46, 11.19, 10.94], [4.42, 6.01, 10.54], [4.52, 0.32, 8.23], [7.04, 10.22, 5.32], [5.44, 2.17, 9.99], [3.68, 8.51, 10.78], [10.97, 7.9, 0.97], [0.21, 4.53, 0.69], [4.78, 4.45, 1.21], [1.21, 2.74, 5.96], [8.71, 10.01, 3.21], [6.16, 2.02, 7.31], [6.79, 3.2, 2.55], [8.22, 1.45, 0.02], [7.94, 6.15, 6.35], [10.88, 1.05, 7.11], [5.33, 7.65, 6.41], [7.16, 5.81, 3.13], [8.38, 1.29, 8.56], [9.3, 0.89, 2.24], [3.36, 1.92, 1.41], [6.26, 8.29, 3.32], [2.74, 9.89, 8.4], [2.14, 0.6, 6.93], [10.27, 6.1, 5.09], [9.61, 10.72, 5.6], [10.69, 1.53, 4.58], [8.62, 10.09, 0.73], [5.86, 5.43, 7.78], [8.03, 3.8, 7.62], [6.84, 5.12, 11.0], [10.05, 5.67, 2.52], [0.64, 11.31, 9.4], [8.2, 6.0, 8.95], [7.67, 9.79, 9.26], [8.8, 4.06, 4.16], [6.71, 0.04, 2.23], [2.31, 4.02, 10.71], [7.76, 7.7, 11.0], [5.84, 9.83, 11.26], [10.61, 7.52, 9.76], [3.7, 6.97, 8.37], [9.42, 3.4, 1.37], [4.13, 10.35, 6.12]], "Si": [[3.12, 2.08, 2.96], [7.47, 5.31, 7.64], [10.1, 4.8, 1.13], [9.51, 1.84, 0.93], [11.1, 7.54, 8.19], [8.04, 6.13, 10.52], [7.8, 2.21, 7.42], [5.46, 5.59, 0.29], [1.66, 5.12, 0.28], [0.32, 7.75, 10.95], [6.85, 8.96, 10.35], [4.32, 7.45, 9.79], [0.54, 2.55, 4.47], [4.67, 6.38, 7.1], [0.99, 1.7, 7.27], [3.75, 4.95, 2.42], [4.17, 9.9, 0.18], [7.23, 4.21, 3.69], [10.13, 4.92, 4.0], [8.25, 11.06, 1.99], [9.22, 7.01, 5.91], [1.26, 9.86, 9.1], [5.89, 6.83, 2.87], [4.99, 1.89, 8.51], [9.88, 0.91, 5.83], [8.51, 9.83, 4.81], [3.32, 10.99, 7.35]]}}, "density": {"method": "The volume that VASP's r²SCAN+rVV10 gave after the learned potential's quench.", "known_error": "It was 4% from the measured density (root mean square) in 45 oxide glasses and dense films.", "g_per_cm3": 3.29}, "thermal_conductivity": {"method": "Calculated by the harmonic theory of Allen and Feldman, in r²SCAN+rVV10 without spin, by our plane-wave PAW DFT code. That relaxed the cell's atoms again at its volume, to 0.003 eV/Å, and found its force constants by perturbation theory, at 500 eV and Γ. They were interpolated to 4×4×4 wavevectors, with the long-ranged forces of the Born charges. A mode's diffusivity sums its couplings to the others by the heat flux, and we gave that sum's delta function a Gaussian's standard deviation of 1.4 meV, which is four spacings of the lower half of the modes. The modes have Bose–Einstein statistics, and the structure is frozen at every temperature. Anharmonicity, the long free paths of sound waves, any electrons' heat and a film's interfaces are left out.", "known_error": "It usually reads low, and it failed its check on films. For about 55 bulk oxide glasses at room temperature, it gave a median 0.8 of the measured value, and 0.65 to 1.1 for eight in ten. About a quarter of those were measured as diffusivities, which we multiplied by our own heat capacities. For 19 oxide and nitride films the median was 0.8 too, but that range was 0.5 to 1.6, and it predicted the changes between one laboratory's films no better than assuming none. In–Zn and In–Ga–Zn oxides read 0.45 to 0.75, and no oxide of Hf or Zr could be checked. Other temperatures are nearly unchecked, and the cold values can be much lower still, as Si₃N₄'s was at 100 K.", "at_300_k_w_per_m_k": 0.673, "along_x_y_and_z_at_300_k_w_per_m_k": [0.661, 0.727, 0.632], "by_temperature_w_per_m_k": {"100 K": 0.354, "150 K": 0.476, "200 K": 0.562, "250 K": 0.625, "300 K": 0.673, "400 K": 0.74, "500 K": 0.783, "600 K": 0.811}}, "dielectric_response": {"method": "Perturbation theory in r²SCAN+rVV10 by our DFT code, on a shifted 2×2×2 mesh, with the ions' part from the harmonic modes at Γ. One soft mode can dominate that part in a cell.", "known_error": "These weren't themselves checked against measurements. In 356 oxide cells both constants were a median 2% above those of a method in VASP, whose static constant erred by about 25% against measured oxides. That one was 1.6 to 1.8 times too high for five of nine films with much La or Zr, and only 0.4 to 0.6 of the four highest measured constants, those of Nb₂O₅, SrTa₂O₆, LaLuO₃ and a bismuth borate.", "electronic_dielectric_constant": 2.62, "static_dielectric_constant": 7.53, "mean_born_charges_e": {"La": 3.91, "O": -1.8, "Si": 3.24}}, "run_times": ["r²SCAN+rVV10 relaxation, perturbation theory with a field and Allen–Feldman sums in our DFT code (101 atoms): 442 s on 16 vCPUs (AMD EPYC)."]}